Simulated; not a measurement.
{"formula": "LiBr·H2O", "space_group": "Cmcm", "property": "barrier to an ion's migration", "of": {"ion": "H", "charge": 1, "mechanism": "interstitial", "path": "the easiest that leads in all three directions"}, "method": {"name": "r²SCAN in a supercell, on paths from nudged elastic bands in the learned potential PET-MAD", "program": "The DFT code, with UPET 0.3.1 and ASE 3.30 for the paths", "known_error": "For insulators' own interstitials we have compared only four barriers with measurements, and plain r²SCAN was 0.2 to 0.4 eV too low for F in three fluorites, and 0.06 for Ag in AgBr."}, "notes": ["The barrier is the least energy, above the lowest form of one isolated interstitial, at which the hops that were found join into one network in three directions. The energy to make the interstitial, its binding to other defects, and zero-point motion are left out.", "The potential's own figures, the hops' lengths and the size corrections come from structures that the learned potential PET-MAD relaxed and DFT didn't. The potential was trained on r²SCAN, and has no notion of charge.", "Each energy has its own size correction, for the strain between the defect and its periodic copies, which the potential finds in a cell of 320 atoms.", "For such a defect a potential can be much farther from DFT than for a simple ion in a salt.", "The search follows a limited number of forms and hops, and can miss a lower path.", "Fixed settings of the search for hops, unless a run says otherwise: BFGS relaxes the defect's forms to 0.015 eV/Å or for 150 steps, whichever comes first. Each hop is first relaxed halfway along, in up to 5 of the roomiest ways past the atoms in between. Only hops that may bear on a barrier, and a few more, get a band, by one of those ways. Another way gets one only if its middle lies below that band's top, so a lower way can be missed. A band starts with 5 to 9 images between its ends, and has springs of 1 eV/Å² and the improved tangent. FIRE moves it to 0.3 eV/Å or for 25 steps, and then, with its top image climbing and looser limits for the others, to 0.04 eV/Å or for 80 steps. A band that passes a resting place is split there. A top image that hasn't settled is then moved on its own, by BFGS. A hop is given up if its ends relax to other places, if over 0.12 eV/Å is left on its top image, or if an atom jumps over 2.2 Å between images. In a larger cell BFGS relaxes each form and saddle to 0.01 eV/Å or for 110 steps, with a saddle kept from moving along its unstable mode, or along its band if none is found. It counts as lost there if its fastest atom's distance to one of its 4 nearest neighbours changes by over 0.3 Å. Any band still running 120 minutes into the search is stopped, and so is any relaxation at 180 minutes.", "Fixed settings of the denser bands in PET-MAD: up to 12 hops that still have no saddle, and may decide the easiest path or the barrier that was asked for, get such bands from two starts, and keep the lower. Those have 7 to 35 images between their ends, whatever number the run has set, and springs of 5 eV/Å². FIRE moves them whole for up to 250 steps, and only then do their top images climb, by BFGS. They are given up 220 minutes into the search, and in this potential the search's other two limits on time are 180 minutes longer than usual.", "Fixed settings of DFT's correction of a hop: it takes up to 10 quasi-Newton steps, which start from the potential's force constants and move no atom over 0.2 Å. They end once the next is predicted to change the energy by under 0.02 eV, or 0.06 after the last that is allowed, and that change is added. A saddle whose first forces reach 0.15 eV/Å (rms) is also tested by a step off it, if any step is left.", "The remaining notes are on the crystal's structure and ground state.", "The gap in r²SCAN is typically 20 to 30% too narrow, by our tests."], "structure": {"cell": {"a": 8.062, "b": 7.97, "c": 7.898}, "sites": [["Li", "4a", 0, 0, 0], ["Li", "4c", 0, 0.3068, 0.25], ["O", "8f", 0, 0.2573, -0.0013], ["H", "16h", 0.0946, 0.3056, 0.5614], ["Br", "8g", 0.2432, 0.0258, 0.25]], "relaxed_in": "r²SCAN", "starting_structure": "a measured one from the Crystallography Open Database"}, "values": {"barrier_in_all_three_directions_eV": 0.38, "hops_calculated_in_DFT": [{"between": "form A and form B", "atoms_move_by_Å": [2.04, 1.2], "saddle_above_the_lowest_form_eV": 0.32}, {"between": "form C and form B", "length_Å": 2.68, "direction": "along ⟨011⟩", "saddle_above_the_lowest_form_eV": 0.37}, {"between": "form A and form B", "length_Å": 2.38, "saddle_above_the_lowest_form_eV": 0.38}], "energy_above_the_lowest_form_eV": {"form A": 0.0, "form D": 0.08, "form C": 0.09, "form B": 0.1}, "neighbours_of_the_moving_ion": {"at_the_limiting_saddle": "1 Br at 1.44 Å and 1 H at 2.12 Å", "nearest_other_atom_there": "O at 2.25 Å", "nearest_Br_there_had_they_not_moved": "1.42 Å"}, "size_correction_in_the_barrier_eV": 0.0, "by_the_learned_potential_alone": {"barrier_in_all_three_directions_eV": 0.33, "energies_along_the_limiting_hop_without_size_correction_eV": [0.0, 0.15, 0.33, 0.33, 0.23, 0.12, 0.08], "limiting_hop_bows_by_Å": 0.6}}, "ground_state": {"method": "r²SCAN", "program": "dft", "energy_above_hull_meV_per_atom": 0, "magnetic_order": "none"}, "notes_on_the_results": {"notes": ["The supercell has 80 atoms and repeats every 11.2 Å, with the crystal's lattice held. The interstitial is made by adding H⁺, against a uniform background charge. That sets only the whole cell's charge, and a real interstitial may take another.", "As the potential relaxes it, without DFT, the interstitial can rest in several forms. Form A is at (0.06, 0.18, 0.64), with 1 O at 1.01 Å, 1 Br at 2.19 Å and 2 H at 1.58 to 1.65 Å. Form B, which is 0.06 eV higher, is at (0.25, 0.50, 0.00), with 2 Br at 1.73 Å, 1 Li at 2.45 Å and 2 H at 2.25 Å. Form C, which is 0.06 eV higher, is at (0.25, 0.23, 0.75), with 2 Br at 1.68 to 1.78 Å, 1 Li at 2.46 Å and 2 H at 2.24 Å. Form D, which is 0.07 eV higher, is at (0.07, 0.39, 0.05), with 1 O at 1.02 Å, 1 Br at 2.13 Å and 2 H at 1.56 to 1.67 Å.", "The path also needs 1 other kind of hop, with a lower saddle, which this calculation left to the potential.", "The interstitial and the saddle were both started with a spin, and ended with none.", "On the potential's interstitial and saddle, r²SCAN found forces of 0.09 eV/Å (rms). Relaxing them in r²SCAN moved atoms by up to 0.13 Å. That took 1 step for the interstitial and 1 step for the saddle.", "Of 37 candidate hops, the potential has a finished band for 24. The search dropped 12 of the 37 beforehand, for lying over about 5 eV halfway or for sliding to another resting place. With no correction for the cell's size, it has the limiting hop's top at 0.33 eV. The lowest hops that this calculation left to the potential are one from form A to form A, of 0.95 Å along a, with its top at 0.02 eV; one from form A to form D, in which 2 atoms move together, by 1.20 and 1.16 Å, at 0.10 eV; one from form A to form D, in which 2 atoms move together, by 2.77 and 1.70 Å, at 0.29 eV. Those with no finished band include one from form A to form A, of 2.01 Å along ⟨102⟩, whose roughly relaxed middle lies at 0.20 eV.", "No barrier is given for the easiest path, since one candidate hop's saddle wasn't reached or wasn't sought, and the learned potential's rough energy halfway along it, 0.20 eV in this supercell, leaves open that this hop gives a lower path, once 0.05 eV is allowed for that energy's error.", "In the supercell the potential has 0.33 eV for the saddle that limits its own easiest path, and on the same structures, with no atom moved, a second potential, PET-OMat, has 0.39 eV."]}, "run_times": {"this_property": ["The learned potential PET-MAD, relaxations and nudged elastic bands for an interstitial's hops, then single points of the smaller cell in PET-OMat (81 atoms, at least 24 paths, minima and saddles relaxed again with 321 atoms): 2.5 h on 16 vCPUs (Intel Xeon).", "The learned potential PET-MAD, finite-difference Hessian to precondition DFT's steps, 7 runs (81 atoms): 1.7 to 1.8 min each on 4 vCPUs (AMD EPYC), summing to 12 min.", "r²SCAN single point, 14 runs (81 atoms, 1 k-point, spin-polarised, charged cell): 23 to 38 s each on 4 vCPUs (AMD EPYC), summing to 7.1 min.", "Together these used 41 vCPU-hours."]}}